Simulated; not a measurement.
{"formula": "AuF", "space_group": "I4_1/amd", "property": "orbital make-up of the electronic states", "method": {"name": "r²SCAN, with Löwdin's projections of the states", "program": "our DFT code", "known_error": "In our tests on 61 crystals, our DFT code and VASP agreed within 0.05 eV on a centre and 1 point on a share nine times in ten, but another choice of orbitals often changes a share by 10 to 60% of itself, and typically moves a centre by 0.1 eV, or by 0.3 for an early metal's d and 0.7 for a metal's p."}, "notes": ["Our DFT code projects the states on free atoms' orbitals, made orthogonal by Löwdin's method, and our own script averages over energy, so counts and shares are approximate.", "A shell's centre is the mean energy of the middle 80% of its filled states, over all its element's atoms, and its marks are the means around their 10% and 90% points. Its count includes its share of the bonds, so a formally empty shell has one too.", "What a shell has below the lowest energy that is counted, as in the 2s bands of N, O and F, is left out, so its count can be short.", "Energies are from the valence-band top, and states are counted down to −12 eV. A shell may have gaps between its marks, so its centre is a mean and needn't be a level. Weight in a distant band can pull a mark far out, and the centre too.", "The shares of the highest filled and the lowest empty state are means over any states that are degenerate with them. Those within 0.3 eV can differ, since a flatter band nearby can outweigh that state.", "The rest of the states lies in shells that aren't named, such as most elements' outer s, or in no orbital, as between the atoms. Most metals' empty p shells aren't projected on, so their neighbours' counts and shares take in part of that weight.", "These states are calculated without spin–orbit coupling, which would split Au 5d.", "The remaining notes are on the crystal's structure and ground state.", "With spin–orbit coupling a gap in r²SCAN is usually too narrow, so it needn't be nearer the real one than the gap without."], "caution": "The crystal's structure or ground state is in some doubt; see the notes after the results.", "values": {"filled_shells": {"Au 5d": {"electrons_per_atom": 9.5, "centre_eV": -2.95, "lower_mark_eV": -5.6, "upper_mark_eV": -1.3}, "F 2p": {"electrons_per_atom": 5.6, "centre_eV": -5.35, "lower_mark_eV": -7.2, "upper_mark_eV": -2.3}}, "shares_within_0.3_eV_of_the_valence_band_top_percent": {"Au 5d": 74, "F 2p": 20, "the rest": 6}, "shares_within_0.3_eV_of_the_conduction_band_bottom_percent": {"Au 5d": 40, "F 2p": 23, "the rest": 37}, "shares_of_the_highest_filled_state_percent": {"Au 5d": 73, "F 2p": 20, "the rest": 6}, "shares_of_the_lowest_empty_state_percent": {"Au 5d": 42, "F 2p": 22, "the rest": 35}}, "structure": {"origin_choice": 2, "cell": {"a": 6.539, "c": 7.237}, "sites": [["Au", "8c", 0, 0, 0], ["F", "8e", 0, 0.25, 0.1745]], "relaxed_in": "r²SCAN", "starting_structure": "a calculated one from the Open Quantum Materials Database"}, "ground_state": {"method": "r²SCAN", "program": "our DFT code", "energy_above_hull_meV_per_atom": 164, "magnetic_order": "none"}, "notes_on_the_results": {"notes": ["The remaining notes are on the crystal's structure and ground state.", "Another structure of this formula, one from OQMD in space group Pnma, lies 134 meV per atom below the crystal.", "In our tests on compounds of Rh, Ir, Pd, Pt or Au with oxygen or a halogen, so narrow a gap in r²SCAN was typically 45 to 65% narrower than HSE06's, which may itself be too wide."]}, "run_times": {"this_property": ["Our DFT code, r²SCAN single point with density of states (8 atoms, 7×7×7 k-mesh, 12×12×12 k-mesh for the density of states): 13 s on 16 vCPUs (Intel Xeon)."]}}